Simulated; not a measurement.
{"formula": "BaGd2Se4", "space_group": "Pnma", "property": "refractive index and optical absorption", "method": {"name": "r²SCAN+rVV10 by independent particles, moved to HSE06's gap, without excitons, local fields, phonons or spin–orbit coupling", "program": "dft", "known_error": "We have no test on magnets, and in our tests on 54 other crystals with direct gaps over 1.2 eV, it missed the refractive index measured below the gap by 3% on average."}, "notes": ["In a magnet one shift for all transitions is crude, and those within an ion's own shell, which colour many such crystals, are missing. r²SCAN+rVV10 misplaces the f levels of Gd, so the transitions from or to them are unreliable.", "The onsets share the error of HSE06's gap. In our tests on 150 semiconductors to which it gave 1 to 4 eV, HSE06 missed the measured gap by 0.3 eV on average, and was up to about 1 eV too narrow in ionic ones.", "The remaining notes are on the crystal's structure and ground state.", "The gap in r²SCAN+rVV10 is typically 20 to 30% too narrow, by our tests.", "r²SCAN+rVV10 can choose the wrong magnetic order, or give one to a crystal that really has none."], "caution": "The crystal's structure or ground state is in some doubt; see the notes after the results.", "values": {"refractive_index_at_long_wavelengths": 2.51, "electronic_permittivity": 6.3, "refractive_index_at_589_nm": 2.71, "refractive_index_at_589_nm_by_polarisation": {"along a": 2.66, "along b": 2.75, "along c": 2.73}, "birefringence_at_long_wavelengths": 0.059, "birefringence_at_589_nm": 0.084, "abbe_number": null, "onset_of_direct_absorption_at_1_per_μm_eV": 2.73, "onset_above_band_gap_eV": 0.65, "onset_of_direct_absorption_at_10_per_μm_eV": 3.28, "direct_absorption_at_589_nm_per_μm": 0, "efficiency_of_an_ideal_solar_cell_0.5_μm_thick_by_direct_absorption_percent": 7.8}, "structure": {"cell": {"a": 12.75, "b": 4.224, "c": 15.203}, "sites": [["Ba", "4c", 0.2423, 0.25, 0.1632], ["Gd", "4c", 0.0682, 0.25, 0.3917], ["Gd", "4c", 0.0786, 0.25, 0.8993], ["Se", "4c", 0.0838, 0.25, 0.5786], ["Se", "4c", 0.2921, 0.25, 0.8326], ["Se", "4c", 0.3713, 0.25, 0.5245], ["Se", "4c", 0.4782, 0.25, 0.283]], "relaxed_in": "r²SCAN+rVV10", "starting_structure": "a calculated one from the Materials Project"}, "ground_state": {"method": "r²SCAN+rVV10", "program": "dft", "energy_above_hull_meV_per_atom": 0, "magnetic_order": "ferrimagnetic", "kind_of_order_is_decided_in_this_method": false}, "notes_on_the_results": {"notes": ["Every transition is moved up by 0.41 eV, which makes the least direct gap 2.08 eV, as in HSE06. That is also its band gap.", "The transition across r²SCAN+rVV10's least direct gap, at Γ, is forbidden or nearly so: its Kane energy 2|p|²/m is under 0.01 eV. The first transition at that point whose mean Kane energy is 1 eV or more lies 0.93 eV higher.", "Direct absorption that is under 1 per μm, but can still matter in a thick piece, begins at the least direct gap of 2.08 eV.", "Some polarisation reaches 1 per μm at 2.65 eV, and at 2.78 eV all of them do, a spread of 0.13 eV. By axis, it is first reached at 2.74 eV along a, 2.78 eV along b and 2.65 eV along c.", "Up to 9 eV, the mean ε₂, smoothed by 0.1 eV, has peaks of 8.2 at 4.2 eV and 8.3 at 6.5 eV.", "The mean index rises by 0.2062 from 656 to 486 nm, for an Abbe number of 8.3, which doesn't count, since the crystal absorbs at or near those wavelengths.", "Sunlight (AM1.5G) offers 12.9 mA/cm² above the band gap of 2.08 eV, of which a film 500 nm thick on a mirror, with no reflection at its front, absorbs 4.8. With only the radiative loss of a perfect absorber with that gap, a film's efficiency would be 7.8%.", "The remaining notes are on the crystal's structure and ground state.", "The magnetic order is undecided, since the lowest states are too close to rank with confidence.", "The gap depends on the order: in r²SCAN+rVV10 and on the same k-points, another state, with opposed spins and no net moment, has a gap that is 0.09 eV wider."]}, "run_times": {"this_property": ["HSE06 single point with band energies (28 atoms, 10 k-points, bands at 2 k-points, spin-polarised): 1.7 min on 32 vCPUs (AMD EPYC).", "PBEsol+U single point (28 atoms, 4 k-points, spin-polarised): 26 s on 4 vCPUs (AMD EPYC).", "HSE06 single point (28 atoms, 10 k-points, spin-polarised): 83 s on 32 vCPUs (AMD EPYC).", "r²SCAN+rVV10 single point with independent-particle optics (28 atoms, 72 k-points, 487 bands, k·p interpolation between the k-points, spin-polarised): 9.1 min on 16 vCPUs (AMD EPYC).", "r²SCAN+rVV10 single point with independent-particle optics (28 atoms, 72 k-points, 1 k-point for the optics, 168 empty bands, spin-polarised): 11 min on 16 vCPUs (AMD EPYC).", "Together these used 7.0 vCPU-hours."]}}